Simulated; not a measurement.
{"material": "amorphous SiO₂/largely crystalline HfO₂ with an oxide layer of 50% Gd and 50% Zr", "family": "dipole layers between amorphous silica and largely crystalline hafnia", "design": {"dopant": "Gd", "codopant": "Zr", "share": 50}, "added_cations_1e14_per_cm2": {"Gd": 3.63, "Zr": 3.63}, "method": "Learned potentials made this structure. NEP89 quenched the two films, and PET-MAD relaxed them, and then, with every mass set to 25 u, melted the middle of the stack at 5000 K, held it at 3200 K for 4.5 ps, cooled it to 1400 K in 9 ps and then to 100 K, and relaxed it. r²SCAN in VASP at 420 eV (PAW, Γ point, dipole correction) then relaxed it for up to 12 steps, towards 0.12 eV/Å. Atoms tagged 0 stayed where the potentials put them, and those tagged 2 moved as one body. A threshold shift is the vacuum step of a blank, which is the same stack with a layer of HfO₂, less this stack's. The learned potential is poor for open 4f shells, so it melted Y in place of Gd, and only the DFT relaxation tells the two apart. There Gd is trivalent, with its 4f electrons held in the core, so their levels are left out of the gap. Our DFT code has no PAW file of Eu, Gd or Yb with 4f in the core, so VASP calculated these cells. The undoped ones are our DFT code's.", "check_against_measurements": "This method missed its check: for six elements, differences between mean shifts were 0.32 V off, where 0.25 was allowed and predicting no change gives 0.44. That supports a large change's direction, and not its size. The other quantities are unchecked. Measured with Gd alone, in other stacks: about −0.35 V from a cap of unknown dose, though +0.11 V without the gate's silicon overlayer (Caraveo-Frescas et al., Applied Physics Letters, 2012). No measured shift was compared for Zr.", "limits": "There is no silicon channel, gate metal or fixed charge, and the layer was put at the interface by hand. The potentials have no explicit long-range electrostatics. PET-MAD's energies favour large dipoles more than r²SCAN's do, so it probably exaggerates differences between layers. The slab's free faces can set its gap. The melt's height is fixed by an assumed volume for each oxide, which the added thickness mostly repeats.", "note": "This is one small glass. Its step scatters from glass to glass by 0.6 to 1.2 V, depending on the layer, so only the mean of many is a prediction. A state's shares are of its weight inside VASP's PAW spheres, and another division would give other shares.", "zero_of_the_shifts": "The blank only adds HfO₂ to HfO₂, which should shift nothing, yet its vacuum step lies 0.26 ± 0.05 V from that of the stack with no layer, for an unknown cause. So the zero of these shifts is unsure by about that much, and those from the blank were mostly more negative than the measured ones. This layer's mean shift is negative from the blank and positive from the stack with no layer, so the calculation doesn't show which way it moves a threshold.", "threshold_shift_of_all_cells_V": {"mean": -0.202, "standard_error": 0.063, "cells": 128, "mean_from_the_stack_with_no_layer": 0.063}, "r2SCAN": {"vacuum_step_hafnia_less_silica_eV": -2.101, "slab_gap_eV": 4.058, "highest_filled_state_shares": {"Si": 0.01, "O": 0.95, "Hf": 0.0, "Gd": 0.02, "Zr": 0.02}, "lowest_empty_state_shares": {"Si": 0.0, "O": 0.18, "Hf": 0.8, "Gd": 0.01, "Zr": 0.01}, "threshold_shift_V": 0.26, "largest_force_left_eV_per_angstrom": 0.171, "dopants": {"Gd": {"effective_coordination_number": 5.31, "oxygen_bond_angstrom": 2.26, "share_of_its_oxygens_on_Si": 0.32, "share_of_its_oxygens_on_Hf": 0.58}, "Zr": {"effective_coordination_number": 5.1, "oxygen_bond_angstrom": 2.072, "share_of_its_oxygens_on_Si": 0.29, "share_of_its_oxygens_on_Hf": 0.53}}, "Si_O_Si_bridges": 43, "oxygens_on_one_Si": 10, "O_O_bonds": 0}, "structure_from_the_learned_potentials": {"cell_angstrom": [10.5, 10.5, 29.0], "elements": "Si O O O O Si Si O O O Si O Si O O Si Si O Si Si O O O O O O O Si O O Si O O O O O O O Si O Si Si O O Si O Si O O O O Si O O O O Si O O O Si O O Si O O Si O O Si Si Si O O O O Hf O O Hf Hf O O O O O Hf O O O O O Hf O O O Hf O O O O O O Hf O O Hf Hf Hf O O O O O Hf O O Hf Hf Hf O O Hf O O Hf O O O O Hf Hf O O Hf O Hf O Hf Hf O Hf Hf O Gd O O O Gd Gd O O Gd O O O O O O Zr O O O Zr Zr Zr", "tags": "1111101001001000110101010100110100111100100110101001001000011110010110111121112112111211121211222122111121221212211111122222212121221122221222221111111111111111111111", "positions_angstrom": [[8.987, 3.097, 16.523], [7.16, 7.292, 12.633], [1.179, 9.848, 12.071], [8.493, 7.979, 10.374], [0.169, 6.663, 15.411], [1.683, 9.349, 5.749], [9.198, 6.836, 9.469], [3.358, 4.165, 8.345], [4.925, 0.256, 5.507], [9.693, 5.894, 10.712], [9.61, 0.079, 5.933], [5.833, 0.377, 7.973], [3.475, 2.672, 11.259], [0.012, 7.313, 8.625], [5.95, 8.423, 5.177], [5.747, 9.278, 8.243], [8.486, 2.389, 9.84], [3.206, 4.229, 11.479], [7.364, 8.308, 6.021], [6.251, 1.938, 11.606], [2.105, 6.207, 7.592], [0.321, 4.214, 12.19], [8.967, 1.576, 5.755], [7.878, 9.713, 12.15], [4.511, 8.769, 7.298], [5.547, 8.808, 9.75], [7.072, 8.589, 7.605], [4.584, 9.181, 5.704], [9.02, 1.178, 10.841], [9.544, 0.473, 13.604], [1.116, 0.447, 8.054], [4.85, 2.513, 12.125], [8.209, 4.13, 6.446], [3.106, 8.949, 5.026], [9.707, 7.999, 12.918], [2.201, 6.489, 12.334], [8.951, 0.302, 18.141], [7.047, 2.835, 10.492], [8.014, 2.541, 6.677], [8.266, 6.064, 8.346], [8.365, 8.197, 12.0], [0.682, 6.831, 7.221], [0.907, 7.991, 6.142], [1.184, 0.071, 9.608], [4.964, 9.72, 10.949], [1.533, 2.036, 8.039], [8.546, 0.668, 12.329], [8.243, 2.182, 8.249], [3.537, 6.33, 9.982], [2.145, 10.183, 7.061], [6.48, 2.259, 6.27], [1.993, 0.202, 11.003], [10.131, 0.107, 7.491], [10.202, 5.732, 6.565], [7.342, 1.676, 12.791], [7.892, 6.78, 5.852], [8.597, 5.654, 6.796], [3.987, 2.076, 7.079], [8.492, 9.428, 5.614], [1.341, 4.898, 9.692], [3.426, 5.839, 11.567], [7.696, 2.252, 16.005], [9.676, 3.46, 9.849], [5.31, 1.259, 6.711], [0.48, 10.253, 5.055], [3.687, 2.151, 9.721], [3.064, 2.584, 8.277], [3.425, 10.033, 10.696], [5.007, 8.896, 12.332], [2.675, 5.5, 8.912], [5.574, 7.484, 12.94], [0.097, 4.507, 10.643], [10.476, 2.817, 20.154], [5.535, 0.444, 18.555], [1.915, 9.417, 22.16], [1.963, 8.553, 18.161], [7.221, 9.566, 18.516], [3.763, 8.095, 19.92], [8.913, 9.417, 22.159], [3.844, 9.585, 18.424], [2.064, 6.974, 19.832], [3.665, 9.091, 23.973], [3.546, 0.37, 16.737], [10.438, 5.52, 20.391], [5.409, 5.766, 18.212], [1.91, 1.445, 21.959], [9.033, 6.456, 16.539], [2.052, 5.794, 18.237], [3.729, 5.579, 20.269], [5.414, 4.166, 22.159], [0.12, 0.195, 20.268], [8.915, 4.169, 22.162], [5.489, 6.876, 19.858], [2.112, 0.483, 14.532], [3.663, 1.398, 23.913], [0.163, 6.65, 23.924], [3.665, 0.03, 22.442], [10.266, 2.169, 16.058], [7.164, 6.649, 23.918], [1.915, 4.169, 22.157], [0.276, 8.106, 19.932], [7.377, 0.156, 20.287], [3.441, 0.358, 20.123], [5.363, 2.055, 19.762], [0.166, 3.839, 23.972], [7.325, 5.505, 20.38], [5.414, 7.945, 23.549], [0.163, 0.032, 22.443], [8.884, 4.253, 19.772], [7.162, 3.84, 23.974], [5.578, 8.327, 18.227], [0.163, 9.093, 23.972], [8.912, 1.446, 21.962], [7.335, 2.775, 20.09], [3.725, 4.47, 18.068], [8.969, 3.044, 18.154], [3.41, 2.971, 19.697], [8.933, 1.412, 19.816], [9.02, 7.152, 19.905], [8.913, 7.946, 23.549], [8.915, 6.697, 21.965], [3.665, 6.649, 23.921], [5.413, 2.694, 23.548], [5.411, 1.444, 21.962], [0.163, 1.399, 23.915], [1.793, 1.809, 19.943], [7.162, 9.09, 23.973], [9.018, 8.274, 18.01], [5.412, 6.692, 21.965], [7.237, 8.061, 20.013], [8.914, 2.694, 23.548], [1.913, 7.946, 23.552], [7.298, 6.947, 15.926], [5.104, 0.548, 14.537], [0.164, 5.284, 22.45], [5.415, 9.416, 22.157], [3.665, 5.283, 22.447], [7.164, 1.398, 23.919], [0.197, 9.572, 18.377], [7.164, 5.281, 22.447], [1.912, 6.697, 21.968], [1.914, 2.694, 23.545], [7.165, 0.032, 22.445], [3.664, 3.84, 23.972], [2.139, 7.05, 16.32], [5.878, 0.529, 10.92], [5.142, 7.749, 14.476], [0.182, 9.796, 16.166], [8.768, 0.335, 15.74], [0.348, 6.112, 13.164], [8.935, 5.749, 18.405], [6.935, 10.073, 16.552], [5.648, 1.453, 16.4], [2.24, 1.689, 11.669], [5.295, 3.049, 18.02], [3.892, 8.441, 16.529], [2.66, 3.152, 16.854], [9.01, 4.572, 15.939], [2.158, 8.319, 14.434], [3.818, 9.7, 14.857], [4.838, 6.209, 12.28], [1.36, 0.859, 18.2], [3.867, 5.659, 16.251], [1.751, 1.521, 16.306], [0.716, 9.561, 13.934], [5.388, 7.008, 16.467]]}, "structure_after_r2SCAN": {"cell_angstrom": [10.5, 10.5, 29.0], "elements": "Si O O O O Si Si O O O Si O Si O O Si Si O Si Si O O O O O O O Si O O Si O O O O O O O Si O Si Si O O Si O Si O O O O Si O O O O Si O O O Si O O Si O O Si O O Si Si Si O O O O Hf O O Hf Hf O O O O O Hf O O O O O Hf O O O Hf O O O O O O Hf O O Hf Hf Hf O O O O O Hf O O Hf Hf Hf O O Hf O O Hf O O O O Hf Hf O O Hf O Hf O Hf Hf O Hf Hf O Gd O O O Gd Gd O O Gd O O O O O O Zr O O O Zr Zr Zr", "tags": "1111101001001000110101010100110100111100100110101001001000011110010110111121112112111211121211222122111121221212211111122222212121221122221222221111111111111111111111", "positions_angstrom": [[9.027, 2.885, 16.499], [7.156, 7.233, 12.585], [1.253, 9.707, 12.023], [8.522, 7.971, 10.376], [0.12, 6.532, 15.397], [1.683, 9.349, 5.749], [9.205, 6.819, 9.467], [3.358, 4.165, 8.345], [4.925, 0.256, 5.507], [9.697, 5.85, 10.701], [9.61, 0.079, 5.933], [5.833, 0.377, 7.973], [3.483, 2.619, 11.263], [0.012, 7.313, 8.625], [5.95, 8.423, 5.177], [5.747, 9.278, 8.243], [8.482, 2.349, 9.832], [3.172, 4.168, 11.47], [7.364, 8.308, 6.021], [6.266, 1.902, 11.626], [2.105, 6.207, 7.592], [0.32, 4.108, 12.144], [8.967, 1.576, 5.755], [7.86, 9.675, 12.188], [4.511, 8.769, 7.298], [5.597, 8.783, 9.751], [7.072, 8.589, 7.605], [4.584, 9.181, 5.704], [9.01, 1.117, 10.813], [9.611, 0.391, 13.547], [1.116, 0.447, 8.054], [4.868, 2.505, 12.12], [8.209, 4.13, 6.446], [3.106, 8.949, 5.026], [9.698, 7.961, 12.916], [2.181, 6.415, 12.348], [8.965, 0.08, 18.111], [7.047, 2.79, 10.496], [8.014, 2.541, 6.677], [8.266, 6.064, 8.346], [8.36, 8.167, 11.992], [0.682, 6.831, 7.221], [0.907, 7.991, 6.142], [1.188, 0.055, 9.604], [4.976, 9.658, 10.953], [1.533, 2.036, 8.039], [8.568, 0.624, 12.314], [8.243, 2.182, 8.249], [3.516, 6.315, 10.008], [2.145, 10.183, 7.061], [6.48, 2.259, 6.27], [2.028, 0.127, 10.978], [10.131, 0.107, 7.491], [10.202, 5.732, 6.565], [7.382, 1.649, 12.797], [7.892, 6.78, 5.852], [8.597, 5.654, 6.796], [3.987, 2.076, 7.079], [8.492, 9.428, 5.614], [1.332, 4.881, 9.667], [3.404, 5.77, 11.57], [7.739, 2.039, 15.972], [9.675, 3.412, 9.829], [5.31, 1.259, 6.711], [0.48, 10.253, 5.055], [3.684, 2.133, 9.717], [3.064, 2.584, 8.277], [3.454, 9.973, 10.625], [4.968, 8.788, 12.315], [2.675, 5.5, 8.912], [5.571, 7.384, 12.908], [0.098, 4.456, 10.608], [10.496, 2.618, 20.106], [5.573, 0.242, 18.535], [1.938, 9.246, 22.105], [2.005, 8.379, 18.161], [7.245, 9.356, 18.484], [3.809, 7.92, 19.891], [8.937, 9.246, 22.103], [3.889, 9.386, 18.39], [2.105, 6.824, 19.803], [3.688, 8.92, 23.917], [3.56, 0.154, 16.722], [10.428, 5.324, 20.353], [5.415, 5.574, 18.188], [1.934, 1.273, 21.903], [9.017, 6.235, 16.52], [2.088, 5.614, 18.245], [3.761, 5.412, 20.246], [5.437, 3.994, 22.103], [0.143, 0.011, 20.231], [8.938, 3.998, 22.107], [5.522, 6.69, 19.818], [2.153, 0.334, 14.502], [3.687, 1.227, 23.858], [0.186, 6.479, 23.868], [3.689, -0.141, 22.387], [10.306, 1.954, 16.056], [7.188, 6.478, 23.863], [1.939, 3.998, 22.102], [0.298, 7.91, 19.874], [7.412, -0.053, 20.251], [3.494, 0.197, 20.087], [5.361, 1.85, 19.742], [0.19, 3.668, 23.916], [7.344, 5.313, 20.34], [5.437, 7.773, 23.493], [0.186, -0.139, 22.388], [8.886, 4.045, 19.729], [7.186, 3.668, 23.918], [5.607, 8.127, 18.196], [0.187, 8.921, 23.916], [8.935, 1.274, 21.906], [7.341, 2.56, 20.058], [3.749, 4.286, 18.068], [8.97, 2.827, 18.131], [3.411, 2.8, 19.683], [8.948, 1.209, 19.774], [9.056, 6.943, 19.851], [8.937, 7.774, 23.494], [8.939, 6.525, 21.909], [3.689, 6.478, 23.865], [5.437, 2.522, 23.493], [5.435, 1.273, 21.907], [0.187, 1.228, 23.86], [1.803, 1.633, 19.9], [7.186, 8.919, 23.918], [9.05, 8.053, 17.948], [5.435, 6.521, 21.91], [7.275, 7.852, 19.952], [8.938, 2.522, 23.492], [1.936, 7.775, 23.497], [7.294, 6.684, 15.868], [5.121, 0.374, 14.5], [0.188, 5.113, 22.394], [5.438, 9.244, 22.101], [3.688, 5.111, 22.392], [7.188, 1.226, 23.864], [0.231, 9.388, 18.328], [7.188, 5.11, 22.391], [1.936, 6.525, 21.912], [1.938, 2.522, 23.489], [7.189, -0.14, 22.39], [3.687, 3.668, 23.917], [2.123, 6.87, 16.307], [5.87, 0.478, 10.993], [5.157, 7.616, 14.456], [0.242, 9.615, 16.163], [8.78, 0.095, 15.681], [0.298, 5.997, 13.154], [8.943, 5.531, 18.374], [6.931, 9.84, 16.524], [5.664, 1.274, 16.391], [2.291, 1.59, 11.692], [5.301, 2.873, 18.034], [3.915, 8.246, 16.511], [2.718, 2.954, 16.852], [9.078, 4.361, 15.91], [2.16, 8.178, 14.412], [3.846, 9.51, 14.827], [4.833, 6.101, 12.271], [1.386, 0.663, 18.174], [3.874, 5.464, 16.23], [1.79, 1.337, 16.28], [0.754, 9.445, 13.868], [5.397, 6.801, 16.431]]}, "run_times": ["melt and quench of 2 cells with the learned potential PET-MAD, 64 runs (166 atoms): 2,068 to 4,930 s each on 4 vCPUs (AMD EPYC, Intel Xeon).", "r²SCAN relaxation in VASP, 128 runs (166 atoms): 1,004 to 11,550 s each on 16 vCPUs (AMD EPYC, Intel Xeon).", "HSE06 single point in VASP, 4 runs (166 atoms): 1,607 to 2,056 s each on 16 vCPUs (AMD EPYC, Intel Xeon)."]}